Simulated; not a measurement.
{"defect": "interstitial H", "place": "3.8 Å into the amorphous Si₃N₄ from interface 2, amorphous Si₃N₄ over amorphous Al₂O₃", "stack": "amorphous Al₂O₃ on amorphous Si₃N₄", "series": ["interstitial H in a stack of amorphous Al₂O₃ on amorphous Si₃N₄, by its depth at interface 2, amorphous Si₃N₄ over amorphous Al₂O₃"], "model": "The clean cell has 256 atoms and is 11.0 × 11.0 Å in the plane. It repeats 12 Å of amorphous Si₃N₄ and 11 Å of amorphous Al₂O₃, with no vacuum. The periodic stack has 12 Å of amorphous Si₃N₄ and 11 Å of amorphous Al₂O₃, with two abrupt interfaces and no hydrogen. Both glasses were melted and quenched together, with walls to keep their atoms from mixing, on the learned potential NEP89, and then annealed on the learned potential PET-MAD, while a restraint kept the layers from polarising along the normal. This one was chosen from 8 that r²SCAN relaxed, by their energies, gaps, built-in fields and odd coordinations. r²SCAN aged it by keeping whichever of 280 local disturbances lowered it, and relaxed its atoms and its period at a fixed area. It keeps a mean in-plane compression of 3 GPa, the interfaces' own included. The disorder of so small a cell leaves a built-in field of about 0.4 V/nm in the amorphous Si₃N₄ and 0.8 V/nm in the amorphous Al₂O₃, in r²SCAN. It is one model of many possible local structures. Its offsets depend much on the model, and shouldn't be taken for a real stack's. It puts Al₂O₃'s conduction edge over 1 eV under Si₃N₄'s, where this study's stacks of each on Si imply about 0.3 eV.", "method": "Plane-wave PAW DFT in our DFT code, with waves that fade out about a cutoff of 510 eV and end at 561, the one k-point (¼, ¼, ¼) and 0.01 eV of Gaussian smearing. The meta-GGA r²SCAN and the screened hybrid HSE06 each relaxed all the atoms, at a fixed lattice. The learned potential PET-MAD, which knows no charge, relaxed 70 starts near this site and proposed 25 forms. Rough neutral single points, and then the relaxed states' orbitals, suggested which charges could be stable with the Fermi level between about -0.2 and 4.4 eV on HSE06's scale below. No charge past ±4 was tried, nor past ±2 in a cell that differs from the clean one only by an O atom or an added H. r²SCAN relaxed the likeliest forms, and some that were built by rule, with the charge +2, +1, 0 or −1. In each charge that it held, it also relaxed any new form among the lowest two that another learned potential found from those forms and 32 or more distortions. That search had two rounds, whose starts and forms are counted together, repeats included. The second had more and other distortions, and handed up to twice as many forms to r²SCAN. HSE06 relaxed the lowest of them and further starts, with the charge +1, 0 or −1. Each charge's lowest state was then solved again, in every functional, with a free spin and a search for lower electronic states. A charge counts only if it stays at the defect. Its periodic images are removed by this study's own solution of Komsa and Pasquarello's model, with a Gaussian charge and a fitted dipole between layers of calculated permittivity, lined up at the far atoms. As a check, HSE06 relaxed each state again in a cell of twice the area, without that search. A layer's band edges are calculated apart, in the same functional on a k-mesh, and lined up by the potential at its inner atoms. They are the bulk material's, and lack a thin layer's confinement, though a monolayer's are those of the lone sheet. A crystal's have r²SCAN's shift from spin–orbit coupling, which nothing else has, and a glass's lie in the tails of its bands. No energy has vibrations or temperature.", "known_errors": "Against 10 measured levels of dangling bonds at Si and SiC under SiO₂, HSE06 was 0.58 eV off on average (28% of the gap). That failed our check, as it did no better between like cases than predicting no change. On Si its +1/0 levels were on average 0.31 eV too low (28%), and its 0/−1 levels 0.13 eV too high (12%). On SiC those of a C adatom over a second-layer C, which may not be the measured centre, were 2.01 eV too high (62%). Against 46 measured levels of main-group defects in bulk crystals, placed in the middle of such stacks' channels, HSE06 gave a value for 43, and was 0.13 eV off on average (7% of the gap). That missed our marks, but beat predicting no change between like cases. Against 24 measured levels of transition metals placed likewise, HSE06 was 0.18 eV off on average (13% of the gap). That passed our check. Against 9 measured levels in insulators, which are less surely assigned, HSE06 gave a value for 7, and was 0.54 eV off on average (8% of the insulator's calculated gap), mostly too low. That missed our marks, but beat predicting no change between like cases. Against 36 measured valence offsets at insulators, HSE06 was 0.73 eV off on average (36% of their size), mostly too low. That missed our marks, but beat predicting no change between like cases. HSE06's isotropic hyperfine couplings were a median of 22% from 9 measured ones. That missed our marks, but beat predicting no change between like cases. This stack's HSE06 barrier for electrons from amorphous Si₃N₄ into amorphous Al₂O₃, as a mean over its interfaces, is 1.60 eV (29% of the latter layer's calculated gap) under the difference of their measured barriers on Si, and has the opposite sign, so which side's band edge is the higher is probably wrong here. At the nitride's K centre (a dangling bond on Si with three N behind it), HSE06 had the neutral's spin on that Si, as measured, at 6 of 6 sites, and the measured negative U at 2 of 6 sites (with no value at 1). The mean of its two levels was 1.22 eV too low (27% of the gap). This is no independent check. A 4×4 k-mesh moved r²SCAN's formation energies of seven defects by up to 0.03 eV (about 1%) in a stack on Si that is 12 Å wide, and a Si vacancy's by 0.18 eV (about 5%) in one of 11 Å. The search for forms had one round unless the method says two, and it can miss a lower one, above all in a glass. After one round, a harder search put some charge over 0.1 eV lower in r²SCAN in 18 of 70 random defects, by 0.55 eV on average (19% of those formation energies) and up to 1.3. After two, a third round did so in 8 of 50 others, by 0.47 eV on average (23% of those formation energies) and up to 1.0. A state with fewer than two unpaired electrons had our DFT code's light search for lower electronic states, and its standard one lowered none of 180 such states. In 139 defects, VASP's r²SCAN levels on the same structures differed by 0.02 eV on average (0.8% of the first layer's HSE06 gap).", "notes": ["In HSE06's charge 0 the defect's rebonding has left Si44 short of a bond, about 5 Å away and 4.9 Å into the amorphous Si₃N₄ from interface 1, amorphous Si₃N₄ under amorphous Al₂O₃. In charge 0 an unpaired electron is centred there. A carrier on such an atom counts as staying at the defect, but the place given and the model of the images don't follow it there. ", "In HSE06's charge 0 the H is no atom or hydride, but still a proton on an anion, and each electron beyond charge +1 lies on the stack's own atoms beside it.", "In a cell of twice the area, charge −1 relaxed to other bonds, which is part of its change there.", "In charge −1 it lies 4.8 Å into the amorphous Si₃N₄ from interface 2, amorphous Si₃N₄ over amorphous Al₂O₃.", "In HSE06 the conduction band of amorphous Al₂O₃ reaches into the gap of amorphous Si₃N₄, to 3.31 eV, so a level or a Fermi level over that lies in that band."], "conventions": "Edges, levels and orbitals count from each functional's own valence edge of amorphous Si₃N₄, where that layer comes nearest to the defect. A formation energy has the Fermi level there, and exchanges atoms with H₂ molecules. Atoms keep their numbers in the clean stack. The near atoms' places count from the defect's centre, with z across the layers. Each is at its periodic image nearest that, so a bond may cross the cell's edge. An IAO charge is an atom's charge in our DFT code's intrinsic atomic orbitals. A distortion includes any shift of whole layers against each other, which so small a cell can exaggerate.", "band_edges_eV": {"HSE06": {"amorphous Si₃N₄": {"valence": 0.0, "conduction": 4.44}, "amorphous Al₂O₃": {"valence": -2.13, "conduction": 3.31}}, "HISS": {"amorphous Si₃N₄": {"valence": 0.0, "conduction": 5.27}, "amorphous Al₂O₃": {"valence": -2.33, "conduction": 4.17}}, "TASK": {"amorphous Si₃N₄": {"valence": 0.0, "conduction": 4.51}, "amorphous Al₂O₃": {"valence": -2.08, "conduction": 4.04}}, "r²SCAN": {"amorphous Si₃N₄": {"valence": 0.0, "conduction": 3.55}, "amorphous Al₂O₃": {"valence": -1.91, "conduction": 2.46}}}, "lowest held charges as the Fermi level rises through the gap of amorphous Si₃N₄": {"HSE06": ["+1", "−1"], "HISS": ["+1", "−1"], "TASK": ["+1", "−1"], "r²SCAN": ["+1", "−1"]}, "charge_transition_levels": [{"charges": "+1/0", "eV": {"HSE06": 3.26, "HISS": 3.77, "TASK": 2.89, "r²SCAN": 2.49}, "against amorphous Si₃N₄": {"in the gap": ["HSE06", "HISS", "TASK", "r²SCAN"]}, "in_HSE06": {"both_charges_can_be_the_lowest": false, "mass_weighted_distortion_angstrom_root_u": 5.0, "note": "The two charges differ in their bonds, so the distortion and any relaxation energy include that rebonding, which may have a barrier.", "from the edges of amorphous Si₃N₄, eV": {"over_valence": 3.26, "under_conduction": 1.18}, "from the edges of amorphous Al₂O₃, eV": {"over_valence": 5.39, "under_conduction": 0.05}, "eV in a cell of twice the area": 3.26}}, {"charges": "+1/−1", "eV": {"HSE06": 2.03, "HISS": 2.55, "TASK": 1.43, "r²SCAN": 1.32}, "against amorphous Si₃N₄": {"in the gap": ["HSE06", "HISS", "TASK", "r²SCAN"]}, "in_HSE06": {"both_charges_can_be_the_lowest": true, "mass_weighted_distortion_angstrom_root_u": 9.0, "note": "The two charges differ in their bonds, so the distortion and any relaxation energy include that rebonding, which may have a barrier.", "from the edges of amorphous Si₃N₄, eV": {"over_valence": 2.03, "under_conduction": 2.41}, "from the edges of amorphous Al₂O₃, eV": {"over_valence": 4.16, "under_conduction": 1.28}, "eV in a cell of twice the area": 2.05}}, {"charges": "0/−1", "eV": {"HSE06": 0.8, "HISS": 1.33, "TASK": -0.02, "r²SCAN": 0.15}, "against amorphous Si₃N₄": {"in the gap": ["HSE06", "HISS", "r²SCAN"], "under the valence edge": ["TASK"]}, "in_HSE06": {"both_charges_can_be_the_lowest": false, "mass_weighted_distortion_angstrom_root_u": 10.3, "note": "The two charges differ in their bonds, so the distortion and any relaxation energy include that rebonding, which may have a barrier.", "from the edges of amorphous Si₃N₄, eV": {"over_valence": 0.8, "under_conduction": 3.65}, "from the edges of amorphous Al₂O₃, eV": {"over_valence": 2.92, "under_conduction": 2.52}, "eV in a cell of twice the area": 0.84}}], "U = E(q+1) + E(q−1) − 2E(q), in eV, by q": {"0": {"HSE06": -2.47, "HISS": -2.44, "TASK": -2.91, "r²SCAN": -2.34}}, "charge_states": [{"charge": "+1", "formation_energy_eV": {"HSE06": -2.11, "HISS": -2.6, "r²SCAN": -1.43}, "in_HSE06": {"net_spin_moment_mu_B": 0, "atoms": [{"atom": "H257", "bonds_angstrom": {"N63": 1.016}, "iao_charge": 0.33}], "new_bonds_angstrom": {"N63–H257": 1.02}, "largest_move_of_a_host_atom_angstrom": {"within 5 Å": 0.22, "beyond": 0.08}, "included_correction_for_periodic_images_eV": 0.12, "near_atoms_angstrom": {"H257": [-0.07, -0.06, -0.04], "N63": [-0.96, -0.5, 0.19], "N106": [-1.07, 1.24, -1.51], "Si23": [-0.51, -1.99, 0.95], "N55": [-0.55, 1.73, 1.35], "Si26": [-1.31, 0.26, 1.94], "Si19": [-2.02, -0.23, -1.22], "Si7": [-0.91, 2.4, -0.2], "N88": [-0.38, -1.08, 2.43], "N101": [0.71, -2.85, 0.37], "O250": [0.42, -0.26, -3.26], "Si53": [-0.45, 1.12, -3.08], "N73": [-1.87, -1.7, -2.13], "N90": [2.88, 0.9, -1.76], "N118": [-3.5, -0.32, -0.38], "N77": [-2.2, -2.71, 0.66], "N100": [3.14, 1.01, 1.33]}}, "change of HSE06's formation energy in a cell of twice the area, eV": 0.02, "higher_forms_without_the_electronic_search": {"r²SCAN": [{"eV_higher": 0.88, "net_spin_moment_mu_B": 0, "new_bonds_angstrom": {"N88–H257": 1.03}}, {"eV_higher": 1.06, "net_spin_moment_mu_B": 0, "new_bonds_angstrom": {"N100–H257": 1.03}}]}}, {"charge": "0", "formation_energy_eV": {"HSE06": 1.15, "HISS": 1.18, "r²SCAN": 1.06}, "in_HSE06": {"net_spin_moment_mu_B": 1, "atoms": [{"atom": "H257", "bonds_angstrom": {"N63": 1.008}, "iao_charge": 0.32}, {"atom": "Si44", "bonds_angstrom": {"N117": 1.76, "N74": 1.791, "N123": 1.946}, "bond_angles_degrees": [105.8, 111.4, 116.9], "iao_charge": 1.08, "iao_charge_in_the_clean_stack": 1.5}, {"atom": "Si26", "bonds_angstrom": {"N88": 1.724, "N117": 1.758, "N59": 1.773, "N55": 1.791}, "bond_angles_degrees": [91.9, 98.2, 105.2, 108.4, 114.7, 132.8], "iao_charge": 1.48, "iao_charge_in_the_clean_stack": 1.5}, {"atom": "N63", "bonds_angstrom": {"H257": 1.008, "Si23": 1.678, "Si19": 1.707}, "bond_angles_degrees": [108.3, 112.3, 130.9], "iao_charge": -1.05, "iao_charge_in_the_clean_stack": -1.2}, {"atom": "N59", "bonds_angstrom": {"Si4": 1.67, "Si3": 1.712, "Si26": 1.773}, "bond_angles_degrees": [108.6, 115.0, 115.7], "iao_charge": -1.16, "iao_charge_in_the_clean_stack": -1.15}], "new_bonds_angstrom": {"Si26–N59": 1.77, "N63–H257": 1.01}, "broken_bonds_angstrom": {"Si26–N63": 2.38, "Si44–N59": 2.62}, "largest_move_of_a_host_atom_angstrom": {"within 5 Å": 0.46, "beyond": 0.82}, "hirshfeld_spins": {"Si44": 0.51, "N112": 0.11, "N74": 0.08}, "hyperfine_couplings_MHz": [{"atom": "Si44", "isotope": "Si-29", "isotropic": -1254.5, "principal_values": [-1365.0, -1200.4, -1198.1]}, {"atom": "N74", "isotope": "N-14", "isotropic": 43.5, "principal_values": [39.5, 39.8, 51.3]}, {"atom": "N112", "isotope": "N-14", "isotropic": 38.9, "principal_values": [33.1, 33.2, 50.4]}, {"atom": "N123", "isotope": "N-14", "isotropic": 32.4, "principal_values": [30.5, 30.8, 35.9]}], "localised_orbitals": [{"eV": 1.43, "spin": "up", "filling": 1.0, "share_on_the_near_atoms": 0.68, "largest_shares": {"Si44": 0.46, "N112": 0.14, "N74": 0.1}}], "included_correction_for_periodic_images_eV": 0.0, "near_atoms_angstrom": {"H257": [0.0, 0.0, 0.0], "N63": [-0.84, -0.54, 0.09], "Si23": [-0.48, -1.93, 0.96], "N55": [-0.58, 1.69, 1.38], "N106": [-1.12, 1.25, -1.54], "Si19": [-1.92, -0.29, -1.21], "Si7": [-0.92, 2.37, -0.18], "Si26": [-1.42, 0.35, 2.22], "N88": [-0.45, -1.06, 2.46], "N101": [0.73, -2.85, 0.46], "O250": [0.41, -0.25, -3.26], "Si53": [-0.47, 1.12, -3.08], "N73": [-1.86, -1.73, -2.17], "N118": [-3.46, -0.33, -0.44], "N90": [2.9, 0.9, -1.75], "N77": [-2.18, -2.67, 0.65], "N100": [3.16, 1.0, 1.34], "N117": [-3.08, -0.23, 2.19], "N59": [-1.66, 1.14, 3.78], "N74": [-3.33, 2.58, 2.47], "Si4": [-0.36, 1.07, 4.82], "Si44": [-4.11, 1.02, 2.88], "Si3": [-2.22, 2.76, 3.72], "N123": [-4.47, 0.68, 4.76]}}, "change of HSE06's formation energy in a cell of twice the area, eV": 0.01, "higher_forms_without_the_electronic_search": {"HSE06": [{"eV_higher": 0.17, "net_spin_moment_mu_B": 1, "new_bonds_angstrom": {"Si23–H257": 1.48}, "broken_bonds_angstrom": {"Si23–N77": 3.26}}], "r²SCAN": [{"eV_higher": 0.09, "net_spin_moment_mu_B": 1, "new_bonds_angstrom": {"Si23–H257": 1.48}, "broken_bonds_angstrom": {"Si23–N77": 3.25}}]}}, {"charge": "−1", "formation_energy_eV": {"HSE06": 1.95, "HISS": 2.51, "r²SCAN": 1.21}, "in_HSE06": {"net_spin_moment_mu_B": 0, "atoms": [{"atom": "H257", "bonds_angstrom": {"Si37": 1.466}, "iao_charge": -0.14}, {"atom": "Si37", "bonds_angstrom": {"H257": 1.466, "N100": 1.709, "N93": 1.788, "N112": 1.821}, "bond_angles_degrees": [103.9, 105.9, 106.1, 110.2, 110.4, 120.1], "iao_charge": 1.27, "iao_charge_in_the_clean_stack": 1.5}, {"atom": "N78", "bonds_angstrom": {"Si51": 1.687, "Si20": 1.708, "Si14": 2.041}, "bond_angles_degrees": [103.4, 125.0, 131.4], "iao_charge": -1.11, "iao_charge_in_the_clean_stack": -1.13}, {"atom": "Al143", "bonds_angstrom": {"O220": 1.716, "N108": 1.841, "O254": 1.849, "O217": 1.978}, "bond_angles_degrees": [76.0, 98.3, 103.8, 112.3, 120.7, 125.9], "iao_charge": 1.32, "iao_charge_in_the_clean_stack": 1.32}, {"atom": "O241", "bonds_angstrom": {"Si11": 1.724, "Al161": 2.003, "Al167": 2.015}, "bond_angles_degrees": [108.4, 122.4, 127.4], "iao_charge": -0.85, "iao_charge_in_the_clean_stack": -0.84}], "new_bonds_angstrom": {"Si14–N78": 2.04, "Si37–H257": 1.47, "Al143–O217": 1.98}, "broken_bonds_angstrom": {"Si37–N78": 2.77, "Al143–O241": 2.48}, "largest_move_of_a_host_atom_angstrom": {"within 5 Å": 0.92, "beyond": 0.47}, "included_correction_for_periodic_images_eV": 0.07, "near_atoms_angstrom": {"N63": [-1.07, -0.61, 0.23], "Si26": [-1.27, 0.15, 1.75], "N106": [-1.1, 1.19, -1.51], "Si23": [-0.45, -2.01, 0.9], "N55": [-0.61, 1.7, 1.4], "Si19": [-1.95, -0.32, -1.17], "Si7": [-0.89, 2.33, -0.18], "N88": [-0.38, -1.13, 2.42], "N101": [0.74, -2.93, 0.34], "Si53": [-0.47, 1.09, -3.05], "O250": [0.4, -0.28, -3.27], "N73": [-1.84, -1.77, -2.13], "N100": [3.14, 0.87, 1.28], "N90": [2.92, 0.88, -1.76], "N118": [-3.5, -0.36, -0.43], "N77": [-2.18, -2.83, 0.67], "H257": [3.24, -1.65, 1.03], "Si37": [3.3, -0.63, 2.08], "N93": [2.2, -1.06, 3.42], "Si14": [3.2, 2.41, 2.12], "N78": [3.5, 1.45, 3.9], "Si51": [2.17, 1.92, 4.83], "N112": [4.97, -0.56, 2.8], "Si20": [4.76, 0.34, 4.22], "O217": [-1.39, -1.79, 7.21], "N108": [-1.29, -4.68, 7.07], "Al143": [-1.35, -3.39, 8.38], "Si11": [-0.78, 4.87, 7.86], "O254": [-3.05, -2.7, 8.62], "O220": [-0.1, -3.04, 9.5], "O241": [-0.68, 5.49, 9.46], "Al161": [0.9, -4.48, 10.12], "Al167": [-1.8, 4.95, 11.06]}}, "change of HSE06's formation energy in a cell of twice the area, eV": 0.06, "higher_forms_without_the_electronic_search": {"r²SCAN": [{"eV_higher": 0.56, "net_spin_moment_mu_B": 0, "new_bonds_angstrom": {"Si23–H257": 1.47}, "broken_bonds_angstrom": {"Si23–N77": 3.35}}, {"eV_higher": 0.62, "net_spin_moment_mu_B": 0, "new_bonds_angstrom": {"Si14–N78": 1.91, "Si37–N107": 2.15, "Si37–H257": 1.46, "Si44–N112": 1.86, "Al143–O217": 2.11}, "broken_bonds_angstrom": {"Si37–N78": 3.06, "Si37–N112": 3.24}}, {"eV_higher": 0.67, "net_spin_moment_mu_B": 0, "new_bonds_angstrom": {"Si14–Si37": 2.43, "N78–Al178": 2.19, "N100–H257": 1.02, "Al143–O217": 2.05}, "broken_bonds_angstrom": {"Si14–N100": 2.95, "Si37–N78": 2.76}}, {"eV_higher": 0.86, "net_spin_moment_mu_B": 0, "new_bonds_angstrom": {"Si26–H257": 1.44, "Si39–N117": 2.04, "Al143–O217": 2.0}, "broken_bonds_angstrom": {"Si26–N117": 4.08, "Al143–O241": 2.41}}, {"eV_higher": 1.13, "net_spin_moment_mu_B": 0, "new_bonds_angstrom": {"Si37–H257": 1.45, "Si44–N112": 1.87, "Al143–O217": 2.07}, "broken_bonds_angstrom": {"Si37–N112": 3.49}}, {"eV_higher": 1.47, "net_spin_moment_mu_B": 0, "new_bonds_angstrom": {"Si26–N59": 1.72, "N63–H257": 1.01}, "broken_bonds_angstrom": {"Si26–N63": 2.71, "Si44–N59": 3.18, "Si44–N123": 3.1}}, {"eV_higher": 2.05, "net_spin_moment_mu_B": 0, "new_bonds_angstrom": {"Si7–H257": 1.51, "Si32–N106": 2.14}}, {"eV_higher": 2.13, "net_spin_moment_mu_B": 0, "new_bonds_angstrom": {"Si17–H257": 1.52}}, {"eV_higher": 2.33, "net_spin_moment_mu_B": 0, "new_bonds_angstrom": {"Si14–H257": 1.43, "Si51–H257": 1.64, "Al143–O217": 2.21}}]}}], "charges_tried_and_not_held": {"r²SCAN": {"+2": "the charge or a change of bonds went elsewhere in the stack"}}, "agreement_of_the_functionals": {"formation_energies_of_one_sign": "3 of 3"}, "run_times": ["r²SCAN relaxation in our DFT code (256 atoms): 40 s on 16 vCPUs (AMD EPYC).", "search of the defect's forms with the learned potential PET-MAD, 2 runs (257 atoms): 274 to 636 s each on 16 vCPUs (AMD EPYC).", "r²SCAN single point with a search for lower states in our DFT code (256 atoms): 75 s on 16 vCPUs (AMD EPYC).", "r²SCAN rough single points on the proposed forms in our DFT code, 6 runs (257 atoms): 24 to 102 s each on 16 vCPUs (AMD EPYC 9755, Intel Xeon 6975P-C).", "r²SCAN relaxation in our DFT code, 34 runs (256 to 257 atoms): 9 to 37 s each on one H100.", "relaxations with a learned potential, and not DFT, 5 runs (257 atoms): 8 to 14 s each on one shared H100.", "r²SCAN single point with a search for lower states in our DFT code, 5 runs (257 atoms): 11 to 13 s each on one H100.", "HSE06 relaxation in our DFT code (256 atoms): 243 s on 16 vCPUs (AMD EPYC).", "HSE06 single point with a search for lower states in our DFT code (256 atoms): 25 s on one H200.", "HSE06 relaxation in our DFT code, 7 runs (257 to 513 atoms): 14 to 53 s each on one H100.", "HSE06 single point with a search for lower states in our DFT code, 4 runs (257 atoms): 26 to 36 s each on one H100.", "HISS single point with a search for lower states in our DFT code, 3 runs (257 atoms): 40 to 44 s each on one H100.", "HISS single point with a search for lower states in our DFT code (256 atoms): 45 s on one H200.", "TASK single point with a search for lower states in our DFT code, 3 runs (257 atoms): 10 to 13 s each on one H100.", "TASK single point with a search for lower states in our DFT code (256 atoms): 76 s on 16 vCPUs (AMD EPYC).", "HSE06 relaxation in our DFT code (512 atoms): 19 s on one H200."]}